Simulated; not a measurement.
{"formula": "Tb4ZrAl15", "space_group": "R-3m", "property": "optical response and colour of a metal", "method": {"name": "r²SCAN", "program": "our DFT code", "known_error": "In our tests on 21 metals, its reflectance near 633 nm missed the measured one by 4 percentage points in the median, but by 19 to 28 in copper, TiN and AuAl₂, and in an earlier test by 38 in VN."}, "notes": ["The spectrum is that of independent particles, without local fields or spin–orbit coupling. The free electrons' damping isn't calculated, but taken as 0.1 eV. The transitions between bands are smeared by 0.1 eV, and their lifetimes, which would smooth peaks and dips, are left out.", "A reflectance is a flat surface's at normal incidence, and the colour is that of its mirror reflection in daylight. They and ε are means over polarisations. The film is free-standing and has that mean ε, and the sunlight is AM1.5G. The sphere is far smaller than the wavelength, and a value for a range is a mean over photon energy. The dip is the lowest clear local minimum from 390 to 750 nm, and its place is only rough.", "The 4f electrons of Tb are held in the core, so every transition from or to them is missing.", "The lowest plasmon is taken as the first energy at which ε₁ rises through zero with an ε₂ under 2, or under 5 if that zero is sharp. The strongest peak of energy loss can lie far higher. Over 8 eV ε₁ often grazes zero, so the plasmon can be many eV wide, and another zero could have counted. Its energy hasn't been tested against measurement.", "The remaining notes are on the crystal's structure and ground state.", "Tb is calculated as trivalent, with its 4f electrons held in the core, so their moment and levels are left out. Its PAW file is pslibrary's, regenerated with an added f projector that was set by agreement with VASP."], "values": {"unscreened_plasma_energy_of_free_electrons_eV": 3.81, "least_unscreened_plasma_energy_over_polarisations_eV": 3.54, "polarisation_of_plasmon_and_onset": "across c", "lowest_plasmon_eV": 15.3, "interband_onset_eV": null, "reflectance_percent": {"450 nm": 58, "550 nm": 57, "633 nm": 56, "650 nm": 56}, "permittivity_at_633_nm": {"ε1": 2.4, "ε2": 26}, "dip_in_reflectance": {"wavelength_nm": 610, "reflectance_percent": 56}, "interband_ε2": {"0.5 eV": 72, "0.75 eV": 53, "1 eV": 45, "1.25 eV": 30, "1.5 eV": 28, "2 eV": 26, "3 eV": 22, "5 eV": 9.0}, "colour_CIELAB": {"L*": 80, "a*": -1, "b*": -1, "C*": 1}, "sunlight_absorbed_by_an_opaque_piece_percent": 39, "daylight_through_a_10_nm_film_percent": 16, "width_of_hyperbolic_range_eV": 0.0, "absorption_of_a_small_sphere_in_water_um2_per_um3": {"400 to 700 nm": 11, "700 to 1350 nm": 4.5}, "mean_interband_ε2_from_800_to_2500_nm": 44}, "structure": {"cell": {"a": 6.018, "c": 35.831}, "sites": [["Tb", "6c", 0, 0, 0.131], ["Tb", "6c", 0, 0, 0.3997], ["Zr", "3a", 0, 0, 0], ["Al", "9e", 0.5, 0, 0], ["Al", "18h", 0.1517, 0.8483, 0.7313], ["Al", "18h", 0.1645, 0.8355, 0.1999]], "relaxed_in": "r²SCAN", "starting_structure": "a calculated one from the Materials Project"}, "ground_state": {"method": "r²SCAN", "program": "our DFT code", "energy_above_hull_meV_per_atom": 33, "magnetic_order_without_4f_moments": "none"}, "notes_on_the_results": {"notes": ["The free electrons' plasma energy is 3.81 eV (3.9 across c and 3.5 along c). The plasmon is given for light polarised across c, where the crystal conducts best. That polarisation's ε₁ first rises through zero at 0.66 eV, but with an ε₂ of 53 that is too damped to count as a plasmon. The lowest zero that is sharp, or has little loss, is the plasmon at 15.30 eV.", "For light polarised across c, the ε₂ of the transitions between bands is already over 1 at 0.3 eV, the lowest energy that is looked at, so no onset is given. A clear window, in which it stays under 1 just above the plasmon, is looked for only where the plasmon lies under 5 eV.", "At 633 nm, depending on the polarisation, it reflects 56% across c and 58% along c, a contrast of 2 points.", "The absorption of a small sphere of it in water has no strong, clear peak between 0.5 and 5 eV, but rises to 54 μm² per μm³ by 5 eV. The sphere's plasmon needs ε₁ near −3.5 and a small ε₂.", "From 1.97 eV to 2.36 eV, ε₁ is negative for one polarisation and positive for another, and that is the widest of several such stretches. But to count as hyperbolic it has to be larger in size than ε₂ in both, and no such range is 0.05 eV wide. Within that stretch it comes nearest at 2.16 eV, where ε is 4.4 + 27i across c and −1.3 + 23i along c."]}, "run_times": {"this_property": ["Our DFT code, r²SCAN single point with independent-particle optics (20 atoms, 196 k-points, 134 empty bands): 13 min on 16 vCPUs (AMD EPYC)."]}}